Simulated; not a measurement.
{"series": "Splitting the dimer of MH3, in the gas", "what_changes": "the central atom, M", "about": "These values are gathered from the members' own records, and the series may have further members that aren't given here. A pair of members is compared in the methods that have both. The methods disagree on it if two put it in opposite orders, each by more than any stated margin, and it's otherwise too close to tell if one is within that margin. Signs are counted likewise. A percentage is null where the mean size is within the margin. Agreement between methods doesn't show that they're right.", "quantities": [{"quantity": "the reaction's enthalpy at 298 K, in kJ/mol", "methods_and_checks": ["Single points, in Gaussian bases, on PBE0-D3(BJ) structures, with shared vibrational and spin–orbit terms. CCSD(T) is in a triple-zeta basis, with MP2's correction to quadruple zeta. A member may never have been made. The check that follows covers only the members that are marked as within it. On 20 measured enthalpies of splitting dimers (halides of Li, Na, K, Al, Ga, In, Sn and Fe, and Al2Me6), ωB97M-V is off by a mean of 5 kJ/mol (3.1%), and passes the marks that were set beforehand."], "members": [{"member": "ScH3", "note": "The dimer is bridged by 4 H. ωB97M-V's reaction energy is 28 kJ/mol below CCSD(T)'s 281 (both electronic), so the main value is unsure.", "ωB97M-V": 236.7, "PBE0-D3(BJ)": 270.3, "r²SCAN-D4": 283.4, "ωB97M(2)": 257.3, "CCSD(T)": 264.6}, {"member": "YH3", "note": "The dimer is bridged by 4 H.", "ωB97M-V": 271.0, "PBE0-D3(BJ)": 293.8, "r²SCAN-D4": 299.6, "ωB97M(2)": 282.4, "CCSD(T)": 284.7}, {"member": "LaH3", "note": "The dimer is bridged by 4 H.", "ωB97M-V": 292.5, "PBE0-D3(BJ)": 305.6, "r²SCAN-D4": 310.2, "ωB97M(2)": 305.7, "CCSD(T)": 298.5}, {"member": "LuH3", "note": "The dimer is bridged by 4 H.", "ωB97M-V": 245.2, "PBE0-D3(BJ)": 268.2, "r²SCAN-D4": 285.2, "ωB97M(2)": 264.5, "CCSD(T)": 260.8}, {"member": "BH3", "note": "The dimer is bridged by 2 H.", "ωB97M-V": 165.6, "PBE0-D3(BJ)": 191.4, "r²SCAN-D4": 186.9, "ωB97M(2)": 167.3, "CCSD(T)": 160.9}, {"member": "AlH3", "note": "The dimer is bridged by 2 H.", "ωB97M-V": 140.9, "PBE0-D3(BJ)": 155.5, "r²SCAN-D4": 159.4, "ωB97M(2)": 142.3, "CCSD(T)": 145.0}, {"member": "GaH3", "note": "The dimer is bridged by 2 H.", "ωB97M-V": 97.5, "PBE0-D3(BJ)": 111.3, "r²SCAN-D4": 118.5, "ωB97M(2)": 104.2, "CCSD(T)": 107.3}, {"member": "InH3", "note": "The dimer is bridged by 2 H.", "ωB97M-V": 91.5, "PBE0-D3(BJ)": 99.5, "r²SCAN-D4": 104.8, "ωB97M(2)": 97.9, "CCSD(T)": 97.3}], "agreement": {"margin": 4.0, "all methods": {"on_each_member's_sign": {"agree": 8, "disagree": 0}, "on_each_pair's_order": {"agree": 27, "disagree": 0, "too_close_to_tell": 1}}, "PBE0-D3(BJ) against ωB97M-V": {"on_each_member's_sign": {"agree": 8, "disagree": 0}, "on_each_pair's_order": {"agree": 27, "disagree": 0, "too_close_to_tell": 1}, "mean_difference": 19.3, "mean_absolute_difference_as_percent_of_the_mean_size": 10.0, "mean_absolute_difference_in_changes_between_members_as_percent_of_their_mean_size": 10.5}, "r²SCAN-D4 against ωB97M-V": {"on_each_member's_sign": {"agree": 8, "disagree": 0}, "on_each_pair's_order": {"agree": 27, "disagree": 0, "too_close_to_tell": 1}, "mean_difference": 25.9, "mean_absolute_difference_as_percent_of_the_mean_size": 13.4, "mean_absolute_difference_in_changes_between_members_as_percent_of_their_mean_size": 14.1}, "ωB97M(2) against ωB97M-V": {"on_each_member's_sign": {"agree": 8, "disagree": 0}, "on_each_pair's_order": {"agree": 28, "disagree": 0}, "mean_difference": 10.1, "mean_absolute_difference_as_percent_of_the_mean_size": 5.2, "mean_absolute_difference_in_changes_between_members_as_percent_of_their_mean_size": 9.3}, "CCSD(T) against ωB97M-V": {"on_each_member's_sign": {"agree": 8, "disagree": 0}, "on_each_pair's_order": {"agree": 27, "disagree": 0, "too_close_to_tell": 1}, "mean_difference": 9.78, "mean_absolute_difference_as_percent_of_the_mean_size": 5.7, "mean_absolute_difference_in_changes_between_members_as_percent_of_their_mean_size": 11.8}}}]}